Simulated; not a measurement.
{"material": "amorphous SiO₂/largely crystalline HfO₂ with an oxide layer of 75% Ge and 25% Dy", "family": "dipole layers between amorphous silica and largely crystalline hafnia", "design": {"dopant": "Dy", "codopant": "Ge", "share": 75}, "added_cations_1e14_per_cm2": {"Dy": 1.81, "Ge": 5.44}, "method": "Learned potentials made this structure. NEP89 quenched the two films, and PET-MAD relaxed them, and then, with every mass set to 25 u, melted the middle of the stack at 5000 K, held it at 3200 K for 4.5 ps, cooled it to 1400 K in 9 ps and then to 100 K, and relaxed it. r²SCAN in our DFT code at 500 eV (PAW, Γ point, dipole correction) then relaxed it for up to 12 steps, towards 0.12 eV/Å. Atoms tagged 0 stayed where the potentials put them, and those tagged 2 moved as one body. The undoped stacks' and crystalline oxides' values were calculated beforehand in our DFT code, with the same PAW files. A threshold shift is the vacuum step of a blank, which is the same stack with a layer of HfO₂, less this stack's. The learned potential is poor for open 4f shells, so it melted Y in place of Dy, and only the DFT relaxation tells the two apart. There Dy is trivalent, with its 4f electrons held in the core, so their levels are left out of the gap.", "check_against_measurements": "This method missed its check: for six elements, differences between mean shifts were 0.32 V off, where 0.25 was allowed and predicting no change gives 0.44. That supports a large change's direction, and not its size. The other quantities are unchecked. Measured with Dy alone, in other stacks: about −0.25 V from a 1 nm cap, of which an unknown share reached the interface (Van Elshocht et al., Journal of Vacuum Science and Technology B 27, 209, 2009). No measured shift was compared for Ge.", "limits": "There is no silicon channel, gate metal or fixed charge, and the layer was put at the interface by hand. The potentials have no explicit long-range electrostatics. PET-MAD's energies favour large dipoles more than r²SCAN's do, so it probably exaggerates differences between layers. The slab's free faces can set its gap. The melt's height is fixed by an assumed volume for each oxide, which the added thickness mostly repeats.", "note": "This is one small glass. Its step scatters from glass to glass by 0.6 to 1.2 V, depending on the layer, so only the mean of many is a prediction. A state's shares are as our DFT code divides it among the atoms, and another division would give other shares.", "caution": "Some of these results are doubtful; see the notes after them.", "zero_of_the_shifts": "The blank only adds HfO₂ to HfO₂, which should shift nothing, yet its vacuum step lies 0.26 ± 0.05 V from that of the stack with no layer, for an unknown cause. So the zero of these shifts is unsure by about that much, and those from the blank were mostly more negative than the measured ones. This layer's mean shift is negative from the blank and positive from the stack with no layer, so the calculation doesn't show which way it moves a threshold.", "threshold_shift_of_all_cells_V": {"mean": -0.14, "standard_error": 0.072, "cells": 127, "mean_from_the_stack_with_no_layer": 0.128}, "r2SCAN": {"vacuum_step_hafnia_less_silica_eV": -2.842, "slab_gap_eV": 2.645, "highest_filled_state_shares": {"Si": 0.04, "O": 0.95, "Hf": 0.0, "Ge": 0.01, "Dy": 0.0}, "lowest_empty_state_shares": {"Si": 0.0, "O": 0.49, "Hf": 0.33, "Ge": 0.16, "Dy": 0.01}, "threshold_shift_V": 0.925, "largest_force_left_eV_per_angstrom": 0.087, "dopants": {"Dy": {"effective_coordination_number": 4.78, "oxygen_bond_angstrom": 2.203, "share_of_its_oxygens_on_Si": 0.12, "share_of_its_oxygens_on_Hf": 0.62}, "Ge": {"effective_coordination_number": 4.09, "oxygen_bond_angstrom": 1.775, "share_of_its_oxygens_on_Si": 0.29, "share_of_its_oxygens_on_Hf": 0.57}}, "Si_O_Si_bridges": 43, "oxygens_on_one_Si": 10, "O_O_bonds": 0}, "structure_from_the_learned_potentials": {"cell_angstrom": [10.5, 10.5, 29.0], "elements": "Si Si O O Si O Si O O O O O Si O O O Si O O O O Si O O Si O O O O O Si O O O O O O Si O O Si O O O Si O O O O O O Si O Si O O O Si O Si Si O Si Si Si Si Si O Si O Si O O O O Hf O Hf O O Hf O O Hf Hf Hf O Hf Hf O Hf O O O O O O O O Hf Hf O O O Hf Hf O Hf O O O O O Hf O O Hf Hf O O O Hf O O O O O Hf O O O Hf Hf O O O O Hf Hf Hf O O O O O O O O O O Ge O O Dy Ge Ge O Ge O Ge O O O Dy Ge O O", "tags": "11101100101010010100111100111001100011101110011100100000011110100000011022212222111112112111122221212221221222112112221111211121112221221121212111111111111111111111111", "positions_angstrom": [[8.314, 8.262, 11.098], [10.478, 4.933, 11.224], [9.406, 7.806, 9.95], [8.092, 8.083, 7.701], [0.236, 2.904, 9.007], [7.895, 8.765, 15.234], [3.524, 4.917, 7.727], [3.116, 3.634, 6.782], [3.758, 0.84, 11.572], [4.098, 6.416, 5.235], [2.965, 1.81, 17.903], [0.769, 2.7, 5.806], [2.636, 6.923, 11.262], [2.774, 8.664, 6.205], [2.64, 6.227, 7.368], [7.762, 1.575, 9.591], [5.498, 5.743, 5.867], [0.38, 4.332, 9.696], [1.29, 6.825, 5.279], [4.812, 10.078, 5.799], [2.647, 7.656, 12.733], [4.56, 4.717, 10.555], [1.355, 6.037, 10.99], [4.478, 3.35, 11.463], [6.309, 0.128, 5.993], [5.06, 5.32, 7.374], [4.261, 8.4, 15.016], [4.512, 9.15, 17.884], [3.574, 4.519, 9.28], [6.863, 2.955, 7.436], [2.055, 2.389, 6.762], [5.224, 1.833, 9.409], [2.824, 8.201, 10.172], [10.346, 6.828, 7.62], [1.585, 2.335, 8.32], [8.13, 5.674, 8.714], [5.182, 7.965, 8.803], [7.748, 0.872, 11.065], [6.335, 1.381, 11.769], [6.619, 6.899, 5.811], [10.462, 1.966, 11.748], [10.498, 1.777, 10.142], [7.293, 6.999, 11.02], [3.594, 10.123, 8.234], [2.75, 7.057, 5.974], [8.766, 4.735, 10.965], [6.14, 4.806, 10.227], [7.708, 9.753, 10.832], [6.418, 1.572, 5.234], [9.166, 7.465, 5.379], [8.962, 1.341, 12.057], [3.431, 10.082, 6.628], [10.021, 4.987, 5.869], [7.791, 7.989, 6.094], [2.642, 0.963, 6.264], [6.151, 4.342, 5.26], [6.517, 0.387, 7.578], [2.866, 8.336, 14.144], [8.917, 8.464, 12.606], [3.905, 8.738, 9.094], [4.937, 1.844, 11.025], [9.66, 3.036, 7.789], [7.572, 5.538, 10.266], [9.029, 7.041, 8.54], [10.364, 6.546, 6.009], [6.956, 3.012, 5.803], [6.589, 1.735, 8.464], [8.534, 3.008, 5.407], [9.867, 3.431, 6.214], [10.085, 5.919, 12.549], [9.101, 8.464, 14.183], [7.341, 9.453, 5.541], [5.979, 7.426, 23.76], [8.371, 9.175, 21.753], [3.171, 0.425, 23.707], [7.378, 5.418, 19.88], [5.65, 2.176, 21.949], [9.788, 0.422, 22.238], [5.978, 0.426, 23.76], [3.122, 9.177, 21.75], [1.827, 5.971, 16.326], [7.12, 0.764, 18.832], [0.45, 2.263, 18.63], [2.304, 2.169, 19.819], [8.773, 2.09, 19.32], [7.122, 9.175, 23.337], [3.985, 7.478, 20.04], [5.492, 2.271, 19.024], [4.537, 7.426, 22.233], [6.862, 7.523, 19.913], [3.256, 9.488, 19.68], [9.289, 0.442, 17.077], [1.226, 6.345, 18.908], [5.65, 5.675, 21.948], [3.121, 2.177, 21.751], [0.729, 0.422, 23.763], [3.121, 5.679, 21.751], [7.627, 1.933, 15.391], [8.419, 3.927, 23.712], [0.059, 4.563, 18.5], [1.874, 5.673, 23.338], [5.978, 3.927, 23.762], [0.399, 9.174, 21.95], [1.917, 7.821, 15.382], [7.124, 5.675, 23.338], [1.874, 2.173, 23.338], [8.955, 3.308, 17.545], [7.123, 2.175, 23.338], [0.729, 3.924, 23.766], [3.169, 3.925, 23.706], [1.629, 4.008, 17.106], [8.689, 5.9, 18.516], [8.371, 2.177, 21.754], [5.508, 7.275, 18.135], [9.359, 0.339, 20.125], [3.171, 7.426, 23.709], [9.786, 7.423, 22.238], [4.538, 3.927, 22.234], [9.736, 8.045, 19.9], [0.233, 3.519, 12.14], [7.047, 3.349, 19.658], [3.306, 5.503, 19.489], [0.399, 5.674, 21.951], [1.832, 0.3, 20.147], [10.385, 5.872, 16.809], [6.604, 6.438, 16.719], [0.398, 2.174, 21.953], [3.616, 9.864, 16.22], [4.164, 3.574, 20.003], [4.482, 0.632, 20.026], [0.73, 7.423, 23.763], [1.875, 9.172, 23.337], [9.786, 3.923, 22.239], [1.607, 0.248, 16.497], [8.42, 7.426, 23.713], [8.42, 0.424, 23.711], [7.495, 8.623, 17.809], [8.042, 9.265, 19.661], [4.538, 0.427, 22.235], [8.474, 7.022, 16.719], [5.649, 9.176, 21.947], [9.473, 3.919, 20.134], [8.371, 5.678, 21.753], [1.716, 4.164, 19.793], [2.702, 9.993, 14.036], [1.092, 1.096, 12.528], [8.979, 4.265, 14.803], [5.465, 2.848, 17.213], [3.504, 2.098, 14.158], [3.997, 6.02, 11.321], [10.191, 5.372, 14.145], [0.232, 2.211, 15.642], [9.386, 6.932, 14.776], [5.405, 2.493, 15.162], [9.075, 2.831, 15.841], [1.396, 2.167, 17.029], [1.931, 8.835, 18.354], [2.755, 1.01, 13.042], [5.157, 0.47, 15.822], [0.51, 7.94, 18.703], [3.566, 6.223, 17.568], [10.146, 8.44, 17.206], [10.274, 9.53, 14.614], [7.216, 10.45, 16.522], [0.013, 10.002, 16.289], [1.37, 5.192, 14.588], [5.487, 5.523, 19.149]]}, "structure_after_r2SCAN": {"cell_angstrom": [10.5, 10.5, 29.0], "elements": "Si Si O O Si O Si O O O O O Si O O O Si O O O O Si O O Si O O O O O Si O O O O O O Si O O Si O O O Si O O O O O O Si O Si O O O Si O Si Si O Si Si Si Si Si O Si O Si O O O O Hf O Hf O O Hf O O Hf Hf Hf O Hf Hf O Hf O O O O O O O O Hf Hf O O O Hf Hf O Hf O O O O O Hf O O Hf Hf O O O Hf O O O O O Hf O O O Hf Hf O O O O Hf Hf Hf O O O O O O O O O O Ge O O Dy Ge Ge O Ge O Ge O O O Dy Ge O O", "tags": "11101100101010010100111100111001100011101110011100100000011110100000011022212222111112112111122221212221221222112112221111211121112221221121212111111111111111111111111", "positions_angstrom": [[8.284, 8.273, 11.036], [10.468, 4.935, 11.156], [9.407, 7.828, 9.93], [8.092, 8.083, 7.701], [0.233, 2.901, 8.988], [7.824, 8.758, 15.078], [3.524, 4.917, 7.727], [3.116, 3.634, 6.782], [3.702, 0.86, 11.548], [4.098, 6.416, 5.235], [2.949, 1.787, 17.675], [0.769, 2.7, 5.806], [2.652, 6.897, 11.213], [2.774, 8.664, 6.205], [2.64, 6.227, 7.368], [7.742, 1.594, 9.604], [5.498, 5.743, 5.867], [0.377, 4.339, 9.656], [1.29, 6.825, 5.279], [4.812, 10.078, 5.799], [2.669, 7.668, 12.66], [4.559, 4.702, 10.544], [1.382, 5.994, 10.979], [4.462, 3.343, 11.473], [6.309, 0.128, 5.993], [5.06, 5.32, 7.374], [4.154, 8.441, 14.998], [4.375, 9.22, 17.695], [3.57, 4.506, 9.28], [6.863, 2.955, 7.436], [2.055, 2.389, 6.762], [5.209, 1.84, 9.396], [2.826, 8.154, 10.112], [10.346, 6.828, 7.62], [1.585, 2.335, 8.32], [8.13, 5.674, 8.714], [5.204, 7.977, 8.776], [7.697, 0.871, 11.058], [6.278, 1.361, 11.771], [6.619, 6.899, 5.811], [10.387, 1.994, 11.73], [10.455, 1.797, 10.134], [7.295, 6.984, 10.996], [3.594, 10.123, 8.234], [2.75, 7.057, 5.974], [8.746, 4.679, 10.93], [6.135, 4.776, 10.225], [7.644, 9.758, 10.8], [6.418, 1.572, 5.234], [9.166, 7.465, 5.379], [8.898, 1.36, 12.057], [3.431, 10.082, 6.628], [10.021, 4.987, 5.869], [7.791, 7.989, 6.094], [2.642, 0.963, 6.264], [6.151, 4.342, 5.26], [6.517, 0.387, 7.578], [2.794, 8.343, 14.074], [8.929, 8.508, 12.512], [3.914, 8.725, 9.062], [4.902, 1.84, 10.998], [9.66, 3.036, 7.789], [7.566, 5.513, 10.249], [9.029, 7.041, 8.54], [10.364, 6.546, 6.009], [6.956, 3.012, 5.803], [6.589, 1.735, 8.464], [8.534, 3.008, 5.407], [9.867, 3.431, 6.214], [10.024, 5.995, 12.407], [9.07, 8.48, 14.077], [7.341, 9.453, 5.541], [5.856, 7.413, 23.547], [8.248, 9.162, 21.54], [3.048, 0.412, 23.494], [7.233, 5.42, 19.662], [5.527, 2.163, 21.736], [9.665, 0.409, 22.025], [5.855, 0.414, 23.547], [2.999, 9.164, 21.538], [1.738, 5.973, 16.136], [6.988, 0.788, 18.582], [0.401, 2.239, 18.418], [2.246, 2.135, 19.602], [8.668, 2.06, 19.066], [7.0, 9.162, 23.124], [3.879, 7.478, 19.837], [5.391, 2.276, 18.759], [4.414, 7.413, 22.02], [6.738, 7.517, 19.717], [3.138, 9.478, 19.465], [9.202, 0.466, 16.994], [1.129, 6.307, 18.82], [5.527, 5.662, 21.735], [2.998, 2.164, 21.538], [0.606, 0.41, 23.55], [2.998, 5.666, 21.538], [7.59, 1.935, 15.189], [8.296, 3.914, 23.499], [-0.012, 4.535, 18.336], [1.752, 5.66, 23.125], [5.855, 3.914, 23.549], [0.276, 9.162, 21.737], [1.771, 7.783, 15.208], [7.001, 5.662, 23.126], [1.751, 2.161, 23.125], [8.895, 3.313, 17.341], [7.0, 2.162, 23.126], [0.606, 3.911, 23.553], [3.047, 3.913, 23.493], [1.561, 3.998, 16.931], [8.556, 5.885, 18.321], [8.248, 2.164, 21.541], [5.355, 7.298, 17.897], [9.225, 0.318, 19.917], [3.048, 7.413, 23.496], [9.664, 7.41, 22.026], [4.415, 3.914, 22.021], [9.604, 7.984, 19.738], [0.193, 3.544, 12.129], [6.943, 3.346, 19.416], [3.211, 5.496, 19.291], [0.276, 5.661, 21.738], [1.722, 0.291, 19.948], [10.332, 5.911, 16.692], [6.476, 6.45, 16.511], [0.275, 2.161, 21.74], [3.57, 10.059, 16.027], [4.091, 3.566, 19.798], [4.338, 0.663, 19.819], [0.608, 7.411, 23.55], [1.752, 9.16, 23.124], [9.664, 3.91, 22.026], [1.516, 0.261, 16.387], [8.297, 7.413, 23.5], [8.297, 0.411, 23.498], [7.34, 8.615, 17.611], [7.938, 9.231, 19.45], [4.415, 0.414, 22.022], [8.349, 7.003, 16.541], [5.526, 9.164, 21.734], [9.381, 3.872, 19.926], [8.248, 5.665, 21.54], [1.644, 4.122, 19.62], [2.636, 10.001, 13.952], [1.01, 1.106, 12.503], [8.9, 4.32, 14.666], [5.396, 2.925, 16.968], [3.381, 2.057, 14.178], [4.019, 6.004, 11.325], [10.122, 5.389, 13.976], [0.159, 2.198, 15.447], [9.337, 6.943, 14.653], [5.389, 2.555, 14.932], [9.02, 2.848, 15.634], [1.338, 2.177, 16.823], [1.776, 8.798, 18.212], [2.666, 1.031, 12.98], [5.175, 0.532, 15.603], [0.381, 7.872, 18.54], [3.456, 6.242, 17.373], [9.987, 8.45, 17.094], [10.203, 9.567, 14.541], [7.166, 10.462, 16.314], [-0.074, 10.011, 16.215], [1.291, 5.156, 14.424], [5.362, 5.536, 18.923]]}, "notes_on_the_results": {"known_limit": "Where our DFT code holds a lanthanide's 4f shell in the core, it uses pslibrary's PAW files with an added f projector. That projector was set by agreement with VASP, so a repeat in VASP isn't wholly independent. "}, "run_times": ["melt and quench of 2 cells with the learned potential PET-MAD, 64 runs (167 atoms): 2,056 to 4,812 s each on 4 vCPUs (AMD EPYC, Intel Xeon).", "r²SCAN relaxation in our DFT code, 127 runs (167 atoms): 103 to 2,742 s each on 16 vCPUs (AMD EPYC, Intel Xeon).", "HSE06 single point in our DFT code, 4 runs (167 atoms): 572 to 2,752 s each on 16 vCPUs (AMD EPYC, Intel Xeon)."]}